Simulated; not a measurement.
{"formula": "Ni4PtCu4", "space_group": "I4/mmm", "property": "altermagnetism and spin splitting", "method": {"name": "r²SCAN", "program": "dft", "known_error": "Its classing of a given order agreed with a second analysis for all 137 antiferromagnets in our tests, so it is as sure as the calculated order and structure."}, "notes": ["The values leave out spin–orbit coupling."], "caution": "The crystal's structure or ground state is in some doubt; see the notes after the results.", "structure": {"cell": {"a": 7.608, "c": 3.57}, "sites": [["Ni", "8h", 0.3295, 0.3295, 0], ["Pt", "2a", 0, 0, 0], ["Cu", "8i", 0.336, 0, 0]], "relaxed_in": "r²SCAN", "starting_structure": "a calculated one from the Alexandria database"}, "values": {"is_altermagnet": false, "largest_spin_moment_within_a_sphere_μB": 0.53}, "ground_state": {"method": "r²SCAN", "program": "dft", "energy_above_hull_meV_per_atom": 81, "magnetic_order": "antiferromagnetic"}, "notes_on_the_results": {"notes": ["In the calculated order, spins are parallel out to 2.47 Å, and opposed in half of the Ni–Ni pairs at 2.59 Å and in none at 3.57 Å. The real crystal's pattern can be another.", "It isn't an altermagnet, since a translation takes one spin's atoms to the other's, which makes the two spins' bands the same at every k-point. None of the orders that were searched is one.", "The remaining notes are on the crystal's structure and ground state.", "DFT often gives a metal weak moments that the real one lacks, so this one's may not be real.", "In its magnetic order, a distortion shifts atoms by up to 0.01 Å, which is averaged out in the structure that is given."]}}